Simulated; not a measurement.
{"formula": "GaAlO3", "space_group": "C2/m", "property": "large polarons", "method": {"name": "r²SCAN, by Fröhlich's model and Feynman's solution of it, from the band masses, the Born charges and the vibrations at Γ", "program": "dft", "known_error": "In our tests on six simple semiconductors and halides, the electrons' coupling lay within 20% of the value that follows from measurements in five (listed by Devreese, arXiv:cond-mat/0004497) and was half of it in CuCl (whose measured phonon we took from memory), and holes, edges of d or f bands and compounds of Pb, Bi or Po weren't tested."}, "notes": ["Masses are in electron masses, at the polar phonons' energy from each band edge, and α is the Fröhlich coupling. The model leaves out short-range forces, which can trap a carrier whatever its α.", "Here k is in the reciprocal vectors of the cell that is given.", "The remaining notes are on the crystal's structure and ground state.", "The gap in r²SCAN is typically 20 to 30% too narrow, by our tests."], "caution": "Some of these results are doubtful; see the notes after them.", "values": {"electron_frohlich_coupling": 1.48, "electron_polaron_binding_meV": 129, "electron_polaron_mass_m_e": 0.46, "hole_frohlich_coupling": 5.06, "hole_polaron_binding_meV": 467, "hole_polaron_mass_m_e": null, "mean_longitudinal_polar_phonon_meV": 85}, "structure": {"cell": {"a": 12.003, "b": 2.954, "c": 5.724, "beta": 104.26}, "sites": [["Ga", "4i", 0.0915, 0, 0.2969], ["Al", "4i", 0.3399, 0, 0.1816], ["O", "4i", 0.1651, 0, 0.6174], ["O", "4i", 0.1751, 0, 0.0611], ["O", "4i", 0.4988, 0, 0.2409]], "relaxed_in": "r²SCAN", "starting_structure": "an ordered model of a disordered alloy, made by putting other elements into a structure from the Materials Project or the Crystallography Open Database and relaxing it with the learned potential PET-OMat"}, "ground_state": {"method": "r²SCAN", "program": "dft", "energy_above_hull_meV_per_atom": 2, "magnetic_order": "none"}, "notes_on_the_results": {"notes": ["ε∞ is 3.34 and ε₀ is 9.56, and 1/ε∞ − 1/ε₀, as a mean over directions, is 0.194. The longitudinal polar modes that screen most lie between 44 and 105 meV.", "Electrons, at Γ: the conductivity mass is 0.35, and α uses ⟨√m⟩² = 0.35. Summed over the polar modes, α is 1.48, and with a mean phonon of 85 meV the length √(ħ/2mω) is 11.3 Å. The polaron is bound by 129 meV, and its mass is 0.46.", "Holes, at the zone-boundary point k = (1, 0, −0.5): the conductivity mass is 3.7, and α uses ⟨√m⟩² = 4.1. Summed over the polar modes, α is 5.06, and with a mean phonon of 86 meV the length √(ħ/2mω) is 3.3 Å. The polaron is bound by 467 meV, and its mass is 20. With the band's anisotropy, the coupling is taken to add to the polaron's mass as α = 5.59 would in a round band. By direction and band, the masses run from about 2.3 to 7.7 or more, so one mass stands for them only roughly. The polaron's mass counts as no value, since at so strong a coupling it rises steeply with any error in α, and the carrier may trap itself."]}, "run_times": {"this_property": ["r²SCAN DFPT Γ-point phonons, permittivity and Born charges with their ground state (10 atoms, 96 k-points, 96-point k-mesh for the density and further k-points of its own for the field's response): 14 s on 16 vCPUs (AMD EPYC).", "r²SCAN single point with band energies, 5 runs (10 atoms, 96 k-points): from 5 s (bands at 8 k-points) to 11 s (bands at 105 k-points) on 4 vCPUs, summing to 40 s.", "Together these used 6.4 vCPU-minutes."]}}